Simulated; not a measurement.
{"formula": "SrBi2O3(TeO3)", "space_group": "R3", "property": "effective masses", "method": {"name": "r²SCAN without spin–orbit coupling or phonons, as the bare bands' conductivity masses, averaged over each edge's carriers at 300 K", "program": "The DFT code and BoltzTraP2 26.3.1", "known_error": "Without spin–orbit coupling, masses in compounds of Tl, Pb, Bi, Po or At can be far off, and in our tests on two lead chalcogenides were about four times the measured ones or more."}, "notes": ["A carrier's mass is the harmonic mean over directions.", "The distance to the next band is the least at one k-point, among the states within 0.1 eV of the edge.", "Spin–orbit coupling on its heavy atoms can change the masses markedly.", "Coordinates of k are in the reciprocal axes of the conventional cell.", "The remaining notes are on the crystal's structure and ground state.", "With spin–orbit coupling a gap in r²SCAN is usually too narrow, so it needn't be nearer the real one than the gap without."], "structure": {"cell": {"a": 6.226, "c": 15.644}, "sites": [["Sr", "3a", 0, 0, 0], ["Bi", "3a", 0, 0, 0.2135], ["Bi", "3a", 0, 0, 0.745], ["Te", "3a", 0, 0, 0.5321], ["O", "9b", 0.0258, 0.7615, 0.6013], ["O", "9b", 0.0917, 0.3713, 0.7925]], "relaxed_in": "r²SCAN", "starting_structure": "a calculated one from the Alexandria database"}, "values": {"electron_mass_mₑ": 1.2, "electron_masses_by_direction_mₑ": {"in the ab plane": 0.84, "along c": 7.9}, "electron_density_of_states_mass_mₑ": 4.8, "effective_density_of_conduction_states_at_300_K_per_cm3": 2.6e+20, "conduction_bottom_at": "near k = (0.69, −0.39, 0.27)", "distance_to_the_next_conduction_band_eV": 0.51, "hole_mass_mₑ": 1.6, "hole_masses_by_direction_mₑ": {"in the ab plane": 1.4, "along c": 2.9}, "hole_density_of_states_mass_mₑ": 1.6, "effective_density_of_valence_states_at_300_K_per_cm3": 5.2e+19, "valence_top_at": "Γ", "distance_to_the_next_valence_band_eV": 0.37}, "ground_state": {"method": "r²SCAN", "program": "dft", "energy_above_hull_meV_per_atom": 106, "magnetic_order": "none"}, "notes_on_the_results": {"notes": ["The remaining notes are on the crystal's structure and ground state.", "Without spin–orbit coupling, a wide gap in r²SCAN of an oxide of Bi is typically within about 10% of the measured edge of absorption."]}, "run_times": {"this_property": ["r²SCAN single point with band energies, 2 runs (10 atoms, 4×4×4 k-mesh): 6 s (bands at 1 k-point) and 16 s (bands at 60 k-points) on 4 vCPUs (AMD EPYC).", "r²SCAN single point with band energies, 4 runs (10 atoms, 4×4×4 k-mesh): from 12 s (bands at 249 k-points) to 16 s (bands at 288 k-points) on 16 vCPUs (AMD EPYC), summing to 57 s.", "BoltzTraP2, band interpolation and Boltzmann transport (10 atoms, 3 bands, 557 irreducible k-points): 6 s on 4 vCPUs (AMD EPYC).", "Together these used 17 vCPU-minutes."]}}